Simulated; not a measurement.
{"formula": "K2DyPuO6", "space_group": "Fm-3m", "property": "effective masses", "method": {"name": "r²SCAN without spin–orbit coupling or phonons, as the bare bands' conductivity masses, averaged over each edge's carriers at 300 K", "program": "Our DFT code and BoltzTraP2 26.3.1"}, "notes": ["The distance to the next band is the least at one k-point, among the states within 0.1 eV of the edge.", "The masses are averaged over magnetic domains.", "Real 4f levels, which are left out, can lie within the gap, and then take the place of a band edge.", "The moments are held in their order, which a real crystal may have lost at 300 K. Another order, even of nearly the same energy, can halve or double a heavy mass.", "In reality an actinide's 5f bands are much changed by spin–orbit coupling and by correlation, which are left out, so the figures for any edge that is made of them are only a rough guide.", "The remaining notes are on the crystal's structure and ground state.", "Dy is calculated as trivalent, with its 4f electrons held in the core, so their moment and levels are left out. Its PAW file is pslibrary's, regenerated with an added f projector that was set by agreement with VASP.", "A partly filled 5f shell has several states in r²SCAN, and a calculation can end in one that is up to 0.1 eV per atom above the lowest, with another gap and another ranking of the magnetic orders.", "r²SCAN puts the filled 5f levels of plutonium too high and the empty ones too low, so the real gap may be much wider than r²SCAN's, as it was by 1.5 to 2 eV in our tests of three dioxides.", "With spin–orbit coupling a gap in r²SCAN is usually too narrow, so it needn't be nearer the real one than the gap without.", "The ground state's values with spin–orbit coupling are our DFT code's without it, plus the changes that VASP finds in r²SCAN, since our DFT code can't add it with our PAW files that hold 4f electrons in the core.", "r²SCAN can choose the wrong magnetic order, or give one to a crystal that really has none."], "caution": "Some of these results are doubtful; see the notes after them.", "values": {"electron_mass_mₑ": 12, "electron_density_of_states_mass_mₑ": 20, "effective_density_of_conduction_states_at_300_K_per_cm3": 2.3e+21, "distance_to_the_next_conduction_band_of_its_spin_eV": 0.0, "hole_mass_mₑ": 5.1, "hole_density_of_states_mass_mₑ": 27, "effective_density_of_valence_states_at_300_K_per_cm3": 3.4e+21, "distance_to_the_next_valence_band_of_its_spin_eV": 0.0}, "structure": {"cell": {"a": 8.484}, "sites": [["K", "8c", 0.25, 0.25, 0.25], ["Dy", "4a", 0, 0, 0], ["Pu", "4b", 0.5, 0.5, 0.5], ["O", "24e", 0.2641, 0, 0]], "relaxed_in": "r²SCAN", "starting_structure": "a calculated one from the Alexandria database"}, "ground_state": {"method": "r²SCAN", "program": "our DFT code", "energy_above_hull_meV_per_atom": 0, "magnetic_order_without_4f_moments": "antiferromagnetic"}, "notes_on_the_results": {"notes": ["Two bands of one spin meet at the conduction bottom, to within 5 meV.", "The magnetic cell is twice as large as the crystal's primitive cell. That folds the bands, so the next band can be the same one, brought from another wavevector.", "The remaining notes are on the crystal's structure and ground state.", "The ground state's moments on plutonium are the spins alone, without the orbital moments that spin–orbit coupling brings. The real moments on plutonium, and their order, may be quite different, or they may vanish.", "The ground state's band edges weren't searched for again with spin–orbit coupling, so its gap with that may be too wide."], "on_the_method": {"known_error": "We have no test on magnets or on bands as narrow as its electrons' and holes', whose masses depend strongly on the functional, and whose real carriers often hop as small polarons."}}, "run_times": {"this_property": ["Our DFT code, r²SCAN single point with band energies, 7 runs (20 atoms, 256 k-points, spin-polarised): from 37 s (bands at 1 k-point) to 2.3 min (bands at 320 k-points) on 16 vCPUs, summing to 8.8 min.", "BoltzTraP2, band interpolation and Boltzmann transport (20 atoms, 38 bands, 444 irreducible k-points): 42 s on 4 vCPUs (AMD EPYC).", "Together these used 2.4 vCPU-hours."]}}